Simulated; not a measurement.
{"material": "amorphous SiO₂/largely crystalline HfO₂ with an oxide layer of 75% Ti and 25% Li", "family": "dipole layers between amorphous silica and largely crystalline hafnia", "design": {"dopant": "Li", "codopant": "Ti", "share": 75}, "added_cations_1e14_per_cm2": {"Li": 1.81, "Ti": 5.44}, "method": "Learned potentials made this structure. NEP89 quenched the two films, and PET-MAD relaxed them, and then, with every mass set to 25 u, melted the middle of the stack at 5000 K, held it at 3200 K for 4.5 ps, cooled it to 1400 K in 9 ps and then to 100 K, and relaxed it. r²SCAN at 500 eV (PAW, Γ point, dipole correction) then relaxed it for up to 12 steps, towards 0.12 eV/Å. Atoms tagged 0 stayed where the potentials put them, and those tagged 2 moved as one body. The undoped stacks' and crystalline oxides' values were calculated beforehand in the DFT code, with the same PAW files. A threshold shift is the vacuum step of a blank, which is the same stack with a layer of HfO₂, less this stack's.", "check_against_measurements": "This method missed its check: for six elements, differences between mean shifts were 0.32 V off, where 0.25 was allowed and predicting no change gives 0.44. That supports a large change's direction, and not its size. The other quantities are unchecked. No measured shift was compared for Li. Measured with Ti alone, in other stacks: about +0.25 V for 1 nm of its oxide (Maeng et al., Applied Physics Letters 96, 082905, 2010).", "limits": "There is no silicon channel, gate metal or fixed charge, and the layer was put at the interface by hand. The potentials have no explicit long-range electrostatics. PET-MAD's energies favour large dipoles more than r²SCAN's do, so it probably exaggerates differences between layers. The slab's free faces can set its gap. The melt's height is fixed by an assumed volume for each oxide, which the added thickness mostly repeats.", "note": "This is one small glass. Its step scatters from glass to glass by 0.6 to 1.2 V, depending on the layer, so only the mean of many is a prediction. A state's shares are as the DFT code divides it among the atoms, and another division would give other shares.", "zero_of_the_shifts": "The blank only adds HfO₂ to HfO₂, which should shift nothing, yet its vacuum step lies 0.26 ± 0.05 V from that of the stack with no layer, for an unknown cause. So the zero of these shifts is unsure by about that much, and those from the blank were mostly more negative than the measured ones.", "threshold_shift_of_all_cells_V": {"mean": -0.454, "standard_error": 0.077, "cells": 128, "mean_from_the_stack_with_no_layer": -0.189}, "r2SCAN": {"vacuum_step_hafnia_less_silica_eV": -1.85, "slab_gap_eV": 3.425, "highest_filled_state_shares": {"Si": 0.01, "O": 0.95, "Hf": 0.01, "Li": 0.0, "Ti": 0.02}, "lowest_empty_state_shares": {"Si": 0.01, "O": 0.22, "Hf": 0.02, "Li": 0.0, "Ti": 0.75}, "threshold_shift_V": 0.157, "largest_force_left_eV_per_angstrom": 0.101, "dopants": {"Li": {"effective_coordination_number": 3.43, "oxygen_bond_angstrom": 1.936, "share_of_its_oxygens_on_Si": 0.43, "share_of_its_oxygens_on_Hf": 0.43}, "Ti": {"effective_coordination_number": 4.15, "oxygen_bond_angstrom": 1.862, "share_of_its_oxygens_on_Si": 0.39, "share_of_its_oxygens_on_Hf": 0.52}}, "Si_O_Si_bridges": 40, "oxygens_on_one_Si": 16, "O_O_bonds": 0}, "structure_from_the_learned_potentials": {"cell_angstrom": [10.5, 10.5, 29.0], "elements": "Si O O O O O Si O O O O O Si Si O Si O O O Si O O O Si O Si Si Si O O Si Si O Si Si Si O O O Si Si O Si O O Si O O O O O Si O Si O O O O Si O Si O Si O O O O O O O O O O O O O O O Hf Hf O O O O O Hf Hf Hf Hf O O O O O O O Hf O Hf Hf O Hf O Hf Hf O O O O O Hf O O O O O O Hf O O O Hf O O Hf Hf O Hf O O Hf O Hf Hf O Hf O O O O O O Hf Hf O O O O Li Li O O Ti Ti Ti O O O O O Ti O Ti O Ti", "tags": "110111110011111110000100100001110110001000001000001010101010001011100111111222121221212111212211212222212221112112122112121111122212212211122211111111111111111111111", "positions_angstrom": [[0.628, 3.251, 13.272], [10.329, 8.2, 15.254], [5.498, 1.942, 7.979], [5.477, 7.979, 11.97], [9.978, 2.005, 10.428], [5.507, 10.395, 11.426], [2.419, 6.52, 9.648], [3.449, 5.776, 16.262], [8.62, 5.064, 6.88], [3.021, 6.167, 8.186], [3.635, 3.32, 12.176], [7.668, 3.475, 10.916], [6.338, 9.091, 11.049], [8.88, 2.566, 11.517], [1.559, 4.578, 13.115], [4.757, 4.785, 16.35], [5.7, 5.572, 10.686], [2.45, 4.68, 5.977], [6.457, 4.384, 8.208], [3.416, 8.642, 6.44], [3.221, 0.674, 7.619], [8.029, 5.733, 9.608], [1.993, 8.897, 7.236], [6.089, 3.212, 7.157], [9.795, 9.616, 13.02], [8.752, 9.887, 7.502], [2.376, 6.126, 6.671], [6.188, 8.374, 7.991], [5.011, 3.895, 6.154], [3.598, 1.657, 10.062], [2.81, 4.716, 12.092], [8.311, 10.211, 12.738], [9.232, 0.253, 6.202], [7.264, 5.076, 10.94], [9.603, 8.159, 16.703], [0.744, 7.982, 7.763], [3.233, 3.182, 7.972], [9.786, 8.64, 7.674], [1.115, 7.455, 9.3], [7.53, 5.58, 7.995], [8.826, 3.444, 6.781], [0.48, 1.343, 7.82], [0.002, 1.269, 6.26], [3.533, 9.895, 5.41], [3.632, 7.322, 10.38], [3.462, 3.5, 6.373], [7.404, 2.807, 6.309], [4.726, 8.61, 7.374], [8.807, 0.345, 8.821], [3.287, 2.171, 5.466], [3.853, 5.9, 12.552], [3.953, 1.818, 8.521], [8.082, 8.7, 16.58], [2.821, 0.724, 6.013], [2.212, 5.21, 10.62], [9.991, 2.781, 5.853], [8.298, 1.266, 12.283], [9.069, 2.975, 8.323], [4.715, 6.64, 11.39], [6.768, 6.92, 7.573], [9.789, 1.638, 8.88], [0.836, 6.633, 6.833], [10.459, 9.645, 14.481], [7.237, 9.408, 7.328], [7.85, 9.233, 11.52], [1.354, 2.033, 12.446], [9.69, 3.496, 12.56], [3.229, 7.18, 5.759], [1.272, 0.677, 5.499], [7.404, 5.454, 12.549], [4.172, 3.796, 17.598], [6.227, 8.54, 9.567], [0.997, 5.431, 19.704], [8.959, 5.324, 19.733], [7.626, 1.675, 16.192], [10.144, 5.416, 23.541], [2.086, 5.421, 23.58], [7.655, 3.673, 21.772], [2.9, 1.875, 18.015], [0.938, 0.166, 23.161], [6.367, 8.555, 19.638], [10.181, 3.665, 21.583], [2.088, 8.915, 23.58], [3.87, 8.791, 14.156], [4.888, 5.427, 23.522], [10.338, 10.419, 19.408], [3.519, 8.92, 22.045], [10.291, 3.822, 19.44], [9.602, 2.052, 16.079], [3.887, 8.912, 20.029], [4.89, 1.927, 23.523], [1.168, 8.868, 19.963], [10.18, 7.167, 21.584], [4.929, 7.172, 21.563], [6.292, 1.872, 19.822], [9.192, 1.97, 19.968], [8.772, 5.423, 22.068], [1.729, 7.148, 18.133], [8.771, 1.923, 22.068], [0.939, 7.168, 23.162], [7.657, 7.175, 21.772], [6.18, 0.175, 23.155], [4.888, 8.925, 23.519], [2.63, 9.03, 18.449], [0.94, 3.667, 23.162], [2.4, 0.167, 21.762], [4.928, 3.67, 21.567], [9.387, 6.763, 17.577], [4.343, 7.627, 17.986], [9.716, 1.078, 17.797], [6.181, 3.674, 23.155], [1.505, 3.477, 18.2], [9.064, 8.868, 19.924], [7.328, 5.425, 23.585], [7.044, 0.071, 18.149], [2.403, 3.67, 21.765], [10.144, 8.924, 23.54], [7.79, 5.271, 17.677], [3.785, 5.383, 19.825], [2.09, 1.917, 23.58], [6.304, 5.684, 19.409], [6.181, 7.175, 23.152], [0.364, 2.894, 14.814], [5.919, 5.797, 16.874], [2.519, 5.334, 18.274], [4.58, 7.796, 15.892], [10.464, 8.994, 17.792], [3.52, 1.92, 22.048], [7.331, 1.926, 23.59], [7.653, 0.177, 21.773], [5.281, 3.72, 19.51], [7.328, 8.926, 23.586], [3.519, 5.422, 22.048], [5.497, 10.423, 19.537], [2.4, 7.17, 21.76], [8.771, 8.926, 22.066], [9.196, 3.617, 17.662], [1.651, 0.49, 18.676], [3.724, 2.326, 19.826], [4.928, 0.173, 21.566], [10.148, 1.917, 23.536], [10.179, 0.164, 21.581], [0.02, 7.272, 19.419], [7.777, 1.896, 18.39], [3.942, 0.866, 13.451], [5.326, 4.151, 14.958], [9.581, 0.215, 15.322], [3.018, 1.47, 16.048], [4.533, 2.762, 13.845], [7.762, 8.882, 18.528], [2.766, 10.113, 11.641], [5.597, 9.56, 16.038], [3.05, 10.415, 15.122], [4.182, 9.677, 12.568], [7.23, 10.229, 15.882], [5.917, 6.954, 14.586], [8.052, 5.163, 15.602], [1.443, 10.225, 14.386], [2.886, 9.071, 16.396], [7.328, 10.092, 14.029], [6.79, 5.444, 14.357], [4.127, 0.192, 18.188], [2.95, 1.511, 11.797], [6.722, 3.575, 18.055], [5.233, 7.187, 19.582]]}, "structure_after_r2SCAN": {"cell_angstrom": [10.5, 10.5, 29.0], "elements": "Si O O O O O Si O O O O O Si Si O Si O O O Si O O O Si O Si Si Si O O Si Si O Si Si Si O O O Si Si O Si O O Si O O O O O Si O Si O O O O Si O Si O Si O O O O O O O O O O O O O O O Hf Hf O O O O O Hf Hf Hf Hf O O O O O O O Hf O Hf Hf O Hf O Hf Hf O O O O O Hf O O O O O O Hf O O O Hf O O Hf Hf O Hf O O Hf O Hf Hf O Hf O O O O O O Hf Hf O O O O Li Li O O Ti Ti Ti O O O O O Ti O Ti O Ti", "tags": "110111110011111110000100100001110110001000001000001010101010001011100111111222121221212111212211212222212221112112122112121111122212212211122211111111111111111111111", "positions_angstrom": [[0.753, 3.418, 13.205], [10.653, 8.523, 15.207], [5.498, 1.942, 7.979], [5.57, 8.108, 11.937], [10.015, 2.063, 10.411], [5.751, 10.51, 11.359], [2.476, 6.606, 9.632], [3.796, 6.145, 16.209], [8.62, 5.064, 6.88], [3.021, 6.167, 8.186], [3.75, 3.514, 12.206], [7.73, 3.581, 10.954], [6.516, 9.152, 11.023], [8.944, 2.648, 11.507], [1.608, 4.783, 13.039], [5.091, 5.142, 16.295], [5.789, 5.676, 10.726], [2.45, 4.68, 5.977], [6.457, 4.384, 8.208], [3.416, 8.642, 6.44], [3.221, 0.674, 7.619], [8.089, 5.775, 9.569], [1.993, 8.897, 7.236], [6.089, 3.212, 7.157], [10.046, 9.879, 12.961], [8.752, 9.887, 7.502], [2.376, 6.126, 6.671], [6.188, 8.374, 7.991], [5.011, 3.895, 6.154], [3.691, 1.732, 10.082], [2.901, 4.894, 12.078], [8.496, 10.303, 12.698], [9.232, 0.253, 6.202], [7.361, 5.188, 10.939], [9.965, 8.485, 16.674], [0.744, 7.982, 7.763], [3.233, 3.182, 7.972], [9.786, 8.64, 7.674], [1.145, 7.504, 9.306], [7.53, 5.58, 7.995], [8.826, 3.444, 6.781], [0.48, 1.343, 7.82], [0.002, 1.269, 6.26], [3.533, 9.895, 5.41], [3.722, 7.418, 10.304], [3.462, 3.5, 6.373], [7.404, 2.807, 6.309], [4.726, 8.61, 7.374], [8.807, 0.345, 8.821], [3.287, 2.171, 5.466], [3.912, 6.098, 12.534], [3.953, 1.818, 8.521], [8.432, 9.003, 16.592], [2.821, 0.724, 6.013], [2.3, 5.308, 10.604], [9.991, 2.781, 5.853], [8.334, 1.339, 12.218], [9.069, 2.975, 8.323], [4.793, 6.783, 11.353], [6.768, 6.92, 7.573], [9.789, 1.638, 8.88], [0.836, 6.633, 6.833], [10.726, 9.959, 14.417], [7.237, 9.408, 7.328], [8.021, 9.235, 11.554], [1.472, 2.207, 12.374], [9.761, 3.544, 12.586], [3.229, 7.18, 5.759], [1.272, 0.677, 5.499], [7.618, 5.658, 12.495], [4.538, 4.165, 17.554], [6.327, 8.552, 9.568], [1.398, 5.802, 19.661], [9.37, 5.699, 19.702], [7.911, 1.993, 16.156], [10.578, 5.804, 23.494], [2.52, 5.81, 23.533], [8.089, 4.062, 21.725], [3.291, 2.241, 17.946], [1.372, 0.555, 23.114], [6.768, 8.934, 19.612], [10.615, 4.054, 21.537], [2.522, 9.304, 23.534], [4.167, 9.084, 14.172], [5.322, 5.816, 23.475], [10.733, 10.797, 19.357], [3.953, 9.309, 21.999], [10.677, 4.199, 19.386], [9.869, 2.36, 16.033], [4.297, 9.311, 19.983], [5.324, 2.315, 23.477], [1.567, 9.258, 19.911], [10.614, 7.556, 21.537], [5.363, 7.561, 21.517], [6.686, 2.254, 19.802], [9.606, 2.345, 19.915], [9.206, 5.812, 22.021], [2.131, 7.528, 18.113], [9.205, 2.312, 22.021], [1.373, 7.557, 23.116], [8.091, 7.564, 21.726], [6.614, 0.564, 23.109], [5.322, 9.313, 23.473], [3.021, 9.409, 18.417], [1.374, 4.056, 23.116], [2.834, 0.556, 21.716], [5.362, 4.059, 21.521], [9.793, 7.077, 17.527], [4.731, 7.991, 17.952], [10.057, 1.406, 17.737], [6.615, 4.063, 23.108], [1.889, 3.838, 18.172], [9.468, 9.249, 19.887], [7.762, 5.814, 23.538], [7.434, 0.427, 18.137], [2.837, 4.059, 21.719], [10.578, 9.312, 23.493], [8.163, 5.62, 17.588], [4.188, 5.757, 19.782], [2.524, 2.305, 23.533], [6.707, 6.069, 19.325], [6.615, 7.564, 23.106], [0.661, 3.105, 14.771], [6.267, 6.145, 16.799], [2.898, 5.705, 18.247], [4.94, 8.127, 15.856], [10.828, 9.335, 17.748], [3.954, 2.308, 22.002], [7.765, 2.315, 23.543], [8.087, 0.565, 21.727], [5.669, 4.099, 19.462], [7.762, 9.315, 23.539], [3.953, 5.811, 22.001], [5.885, 10.801, 19.491], [2.834, 7.559, 21.714], [9.205, 9.314, 22.02], [9.556, 3.958, 17.611], [2.026, 0.862, 18.572], [4.117, 2.701, 19.769], [5.362, 0.562, 21.52], [10.582, 2.306, 23.49], [10.613, 0.552, 21.534], [0.42, 7.644, 19.374], [8.142, 2.261, 18.372], [4.208, 1.122, 13.381], [5.625, 4.477, 14.907], [9.825, 0.516, 15.256], [3.406, 1.829, 15.968], [4.727, 3.045, 13.865], [8.163, 9.261, 18.519], [2.957, 10.276, 11.697], [5.949, 9.867, 16.06], [3.332, 10.743, 15.088], [4.426, 9.902, 12.544], [7.579, 10.526, 15.868], [6.246, 7.277, 14.516], [8.387, 5.475, 15.537], [1.711, 10.558, 14.36], [3.236, 9.437, 16.376], [7.594, 10.198, 14.04], [7.083, 5.744, 14.313], [4.522, 0.584, 18.14], [3.103, 1.698, 11.821], [7.089, 3.938, 18.003], [5.643, 7.566, 19.535]]}, "run_times": ["melt and quench of 2 cells with the learned potential PET-MAD, 64 runs (165 atoms): 2,270 to 5,485 s each on 4 vCPUs (AMD EPYC, Intel Xeon).", "r²SCAN relaxation, 128 runs (165 atoms): 124 to 843 s each on 16 vCPUs (AMD EPYC, Intel Xeon).", "HSE06 single point, 4 runs (165 atoms): 485 to 1,230 s each on 16 vCPUs (AMD EPYC, Intel Xeon)."]}